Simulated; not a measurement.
{"formula": "HfTiO4", "space_group": "P-1", "property": "large polarons", "method": {"name": "r²SCAN, by Fröhlich's model and Feynman's solution of it, from the band masses, the Born charges and the vibrations at Γ", "program": "dft", "known_error": "In our tests on six simple semiconductors and halides, the electrons' coupling lay within 20% of the value that follows from measurements in five (listed by Devreese, arXiv:cond-mat/0004497) and was half of it in CuCl (whose measured phonon we took from memory), and holes, edges of d or f bands and compounds of Pb, Bi or Po weren't tested."}, "notes": ["Spin–orbit coupling is left out. Where an edge is made of the levels of Hf, other than s levels, it can change that carrier's mass severalfold, and the other values change with the mass.", "Masses are in electron masses, at the polar phonons' energy from each band edge, and α is the Fröhlich coupling. The model leaves out short-range forces, which can trap a carrier whatever its α.", "Here k is in the reciprocal vectors of the cell that is given.", "The remaining notes are on the crystal's structure and ground state.", "In a wide-gap oxide of Ti, V, Nb, Ta, Mo or W, the gap in r²SCAN is typically 0 to 15% below the measured edge of absorption, by our tests."], "caution": "Some of these results are doubtful; see the notes after them.", "values": {"electron_frohlich_coupling": 4.65, "electron_polaron_binding_meV": null, "electron_polaron_mass_m_e": null, "hole_frohlich_coupling": 2.78, "hole_polaron_binding_meV": 238, "hole_polaron_mass_m_e": 4.9, "mean_longitudinal_polar_phonon_meV": 82}, "structure": {"cell": {"a": 4.88, "b": 5.021, "c": 5.354, "alpha": 94.65, "beta": 92.22, "gamma": 94.22}, "sites": [["Hf", "2i", 0.0248, 0.2801, 0.2184], ["Ti", "2i", 0.473, 0.2427, 0.6911], ["O", "2i", 0.218, 0.0831, 0.8826], ["O", "2i", 0.2474, 0.5915, 0.0779], ["O", "2i", 0.2557, 0.524, 0.5628], ["O", "2i", 0.291, 0.0434, 0.3849]], "relaxed_in": "r²SCAN", "starting_structure": "an ordered model of a disordered alloy, made by putting other elements into a structure from the Materials Project or the Crystallography Open Database and relaxing it with the learned potential PET-OMat"}, "ground_state": {"method": "r²SCAN", "program": "dft", "energy_above_hull_meV_per_atom": 16, "magnetic_order": "none"}, "notes_on_the_results": {"notes": ["ε∞ is 5.32 and ε₀ is 24.3, and 1/ε∞ − 1/ε₀, as a mean over directions, is 0.146. The longitudinal polar modes that screen most lie between 48 and 102 meV.", "Electrons, at a point near k = (0.18, 0.31, −0.45): the conductivity mass is 7.8, and α uses ⟨√m⟩² = 5.9. Summed over the polar modes, α is 4.65, and with a mean phonon of 82 meV the length √(ħ/2mω) is 2.8 Å. The polaron is bound by 409 meV, and its mass is 28. The polaron's binding and mass count as no value, and α is rough, since the length is too short for a model that treats the crystal as a continuum. Many carriers would lie further from the edge than the band was followed, so the conductivity mass and the polaron's mass are rough.", "Holes, at a point near k = (0.07, 0.22, 0.07): the conductivity mass is 2.6, and α uses ⟨√m⟩² = 2.1. Summed over the polar modes, α is 2.78, and with a mean phonon of 82 meV the length √(ħ/2mω) is 4.7 Å. The polaron is bound by 238 meV, and its mass is 4.9. By direction and band, the masses run from about 1.2 to 3.6 or more, so one mass stands for them only roughly. So heavy a carrier, with so short a length, may really be a small polaron, which this model doesn't describe.", "Each band within 0.12 eV of an edge is calculated out to 0.4 Å⁻¹ from it, and interpolated smoothly between the calculated directions. The conductivity mass is from the carriers' mean squared speed in those bands, by Boltzmann's weights. Their kT is set to two fifths of the phonons' energy, so that a parabolic band's current would be carried at that energy.", "For the coupling and the range of masses, a band is taken as a parabola in each direction, which understates α and the polaron's mass where it flattens further out. Where it doesn't reach the phonons' energy, the parabola is fitted where it comes nearest to that, and is rough. In the coupling, a split-off band counts by its Boltzmann factor at 300 K, or is left out if it's over 0.04 eV away and flat in some direction. A polaron's mass is the conductivity mass times the factor that Feynman's whole solution gives for the ellipsoid that best fits its band."]}, "run_times": {"this_property": ["r²SCAN DFPT Γ-point phonons, permittivity and Born charges with their ground state (12 atoms, 80 k-points, 80-point k-mesh for the density and further k-points of its own for the field's response): 1.7 min on 4 vCPUs (Intel Xeon Platinum 8488C).", "r²SCAN single point with band energies, 2 runs (12 atoms, 80 k-points): 13 s (bands at 393 k-points) and 13 s (bands at 392 k-points) on 16 vCPUs (AMD EPYC).", "r²SCAN single point with band energies, 33 runs (12 atoms, 80 k-points): from 7 s to 39 s (both of those: bands at 15 k-points) on 4 vCPUs, summing to 9.0 min.", "Together these used 50 vCPU-minutes."]}}